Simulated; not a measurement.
{"formula": "V5Zn2", "space_group": "I4/mmm", "property": "plasma frequency and Fermi velocity", "method": {"name": "r²SCAN", "program": "The DFT code and BoltzTraP2 26.3.1", "known_error": "In our tests on 28 metals, its plasma frequencies missed the measured ones by 13% in the median and were mostly too high, most of all in the magnets Fe and FeSn, at 1.7 and 2.6 times the measured."}, "notes": ["BoltzTraP2 interpolated the bands from 1269 irreducible k-points. The sums over the Fermi surface are at 300 K, without spin–orbit coupling, averaged over magnetic domains. The plasma frequency is Drude's, unscreened. All electrons are taken to have one mean free path λ, which isn't calculated. Correlations that make electrons heavier are left out.", "These are the figures of the magnetic order that is given, and can change much with that order.", "The remaining notes are on the crystal's structure and ground state.", "r²SCAN can give a metal moments that are too large, or that the real one lacks, and can choose the wrong order.", "r²SCAN's large moments on V made several metals' volumes over 5% too large in our tests."], "caution": "The crystal's structure or ground state is in some doubt; see the notes after the results.", "structure": {"cell": {"a": 3.04, "c": 21.13}, "sites": [["V", "2a", 0, 0, 0], ["V", "4e", 0, 0, 0.1356], ["V", "4e", 0, 0, 0.4292], ["Zn", "4e", 0, 0, 0.2856]], "relaxed_in": "r²SCAN", "starting_structure": "a calculated one from the Alexandria database"}, "values": {"plasma_frequency_eV": 3.13, "rms_fermi_velocity_1e5_m_per_s": 3.0, "resistivity_times_mean_free_path_1e-16_ohm_m2": 15.9, "lowest_plasma_frequency_eV": 1.38, "highest_plasma_frequency_eV": 3.71, "resistivity_times_mean_free_path_along_best_axis_1e-16_ohm_m2": 11.4, "resistivity_times_mean_free_path_along_worst_axis_1e-16_ohm_m2": 73.6}, "ground_state": {"method": "r²SCAN", "program": "dft", "energy_above_hull_meV_per_atom": 27, "magnetic_order": "antiferromagnetic"}, "notes_on_the_results": {"notes": ["The plasma frequency is 3.71 eV in the ab plane and 1.38 along c, with a root mean square of 3.13. On their own k-mesh, these sums have 0.58 states per eV and atom at the Fermi level.", "The resistivity times λ is 11.4 × 10⁻¹⁶ Ω m² in the ab plane and 73.6 along c, with a harmonic mean of 15.9.", "The remaining notes are on the crystal's structure and ground state.", "In its magnetic order, a distortion strains the crystal by up to 0.2%, which is averaged out in the structure that is given."]}, "run_times": {"this_property": ["r²SCAN single point with band energies, 8 runs (14 atoms, 480 k-points, spin-polarised): from 17 s (bands at 85 k-points) to 75 s (bands at 320 k-points) on 16 vCPUs (AMD EPYC), summing to 6.8 min.", "BoltzTraP2, band interpolation and Boltzmann transport, 4 runs (14 atoms, 20 bands): from 6 s (85 irreducible k-points) to 22 s (1,269 irreducible k-points) on 4 vCPUs (Intel Xeon), summing to 41 s.", "Together these used 1.8 vCPU-hours."]}}